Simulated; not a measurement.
{"formula": "C6H6ClN", "space_group": "Pnma", "property": "band gap", "method": {"name": "HSE06, without phonons or spin–orbit coupling, but for the values that name the coupling", "program": "dft", "known_error": ""}, "caution": "The crystal's structure or ground state is in some doubt; see the notes after the results.", "structure": {"cell": {"a": 8.47, "b": 7.112, "c": 9.053}, "sites": [["C", "4c", 0.1181, 0.25, 0.1059], ["C", "4c", 0.3731, 0.25, 0.9106], ["C", "8d", 0.1836, 0.0804, 0.0554], ["C", "8d", 0.1898, 0.5801, 0.4581], ["H", "8d", 0.0664, 0.6307, 0.7814], ["H", "8d", 0.1346, 0.552, 0.093], ["H", "8d", 0.1393, 0.0516, 0.4204], ["N", "4c", -0.0028, 0.25, 0.2078], ["Cl", "4c", 0.0363, 0.25, 0.707]], "relaxed_in": "r²SCAN+rVV10", "starting_structure": "a measured one from the Crystallography Open Database"}, "values": {"band_gap_eV": 3.6, "gap_type": "direct", "valence_top_at": "Γ", "conduction_bottom_at": "Γ", "least_direct_gap_eV": 3.6, "band_gap_with_spin_orbit_eV": 3.6}, "ground_state": {"method": "r²SCAN+rVV10", "program": "dft", "energy_above_hull_meV_per_atom": 252, "band_gap_eV": 2.83, "magnetic_order": "none"}, "notes_on_the_results": {"notes": ["Spin–orbit coupling doesn't change the gap in r²SCAN on this structure, and so is taken not to change HSE06's.", "The remaining notes are on the crystal's structure and ground state.", "Learned potentials relaxed some other structures of this formula and put them higher, and DFT didn't calculate them, so one may still be lower."]}, "run_times": {"this_property": ["HSE06 single point with band energies (56 atoms, 16 k-points, bands at 1 k-point): 35 s on 32 vCPUs (Intel Xeon).", "r²SCAN single point (56 atoms, 16 k-points): 17 s on 4 vCPUs (Intel Xeon).", "r²SCAN single point (56 atoms, 72 k-points): 16 s on 16 vCPUs (Intel Xeon).", "r²SCAN single point with band energies, 3 runs (56 atoms, 16 k-points): from 12 s (bands at 15 k-points) to 13 s (bands at 39 k-points) on 16 vCPUs (Intel Xeon), summing to 37 s.", "r²SCAN+SOC single point with band energies (56 atoms, 16 k-points, with a search for the band edges over many further k-points): 19 s on 16 vCPUs (Intel Xeon).", "Together these used 39 vCPU-minutes.", "Of these, the runs added for a study of the band edges with spin–orbit coupling (methods run: r²SCAN, r²SCAN+SOC) used 20 vCPU-minutes.", "A calculation may also rest on runs that weren't added for it."]}}